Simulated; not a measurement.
{"formula": "Rh2Zn11", "space_group": "I-43m", "property": "electron–phonon coupling and superconductivity", "method": {"name": "Harmonic phonons and their coupling to the electrons by linear response in r²SCAN, without spin–orbit coupling, and then the isotropic Eliashberg equations, with an assumed μ* of 0.13, the conventional value (arXiv:cond-mat/9604124), which we take at the phonons' root mean square energy", "program": "dft", "known_error": "In our tests on 39 superconductors it gave 0.3 to 5.5 times the measured transition temperature, and typically 1.3 times, on 20 its λ was typically 1.5 times the value inferred from experiment, and a few metals that hardly superconduct, or don't, got transitions of up to 12 K."}, "notes": ["The mesh of phonons stands for a supercell 16 Å wide. The electrons' smearing of 0.4 eV, with which the phonons were calculated, can hide a weak charge-density wave. For the sums over the Fermi surface, the phonons and their coupling were interpolated onto a much denser mesh.", "A transition temperature of zero means that none was found down to 0.1 K.", "Our own script gets the gap at 0 K, which is Δ and not 2Δ, from the isotropic transition by Mitrović's fit, the coherence length from that gap, and the penetration depth from λ and the plasma energy, as means over directions for a crystal without defects."], "caution": "Some of these results are doubtful; see the notes after them.", "structure": {"cell": {"a": 8.987}, "sites": [["Rh", "8c", 0.1725, 0.1725, 0.1725], ["Zn", "8c", 0.3934, 0.3934, 0.3934], ["Zn", "12e", 0.3557, 0, 0], ["Zn", "24g", 0.1906, 0.1906, 0.4583]], "relaxed_in": "r²SCAN", "starting_structure": "a calculated one from the Materials Project"}, "values": {"electron_phonon_coupling_lambda": 0.41, "lambda_by_the_element_that_moves": {"Rh": 0.06, "Zn": 0.35}, "three_lowest_branches_share_of_lambda_percent": 12, "most_strongly_coupled_share_of_the_zone_that_gives_half_of_lambda_percent": 46, "superconducting_temperature_K": 0.26, "superconducting_temperature_at_other_mu_star_K": {"0.10": 0.59, "0.16": 0}, "superconducting_temperature_anisotropic_K": 0.25, "superconducting_temperature_by_mcmillans_formula_K": 0.3, "superconducting_temperature_by_allen_and_dynes_formula_K": 0.3, "superconducting_gap_meV": 0.039, "london_penetration_depth_nm": 51, "coherence_length_nm": 2500, "sommerfeld_coefficient_with_phonon_enhancement_mJ_per_K2_per_mol_of_formula_units": 12, "states_of_both_spins_at_fermi_level_per_eV_per_atom": 0.27, "plasma_energy_eV": 4.6, "root_mean_square_fermi_speed_1e6_m_per_s": 0.65, "coupling_weighted_logarithmic_mean_phonon_energy_meV": 12, "coupling_weighted_root_mean_square_phonon_energy_meV": 15, "lambda_times_mean_square_phonon_energy_meV2": 89, "phonon_energy_below_which_half_of_lambda_lies_meV": 13, "highest_phonon_energy_meV": 31}, "ground_state": {"method": "r²SCAN", "program": "dft", "energy_above_hull_meV_per_atom": 0, "magnetic_order": "none"}, "notes_on_the_results": {"notes": ["The anisotropic transition temperature is from equations that let the gap vary over the Fermi surface, and follow the density of states away from the Fermi level. At a quarter of that temperature, the middle 90% of the states at the Fermi level have gaps of 0.031 to 0.046 meV, a spread of 40% of their mean. With a transition under 1 K, that spread is unsure, and isn't among the values.", "With an eighth of the points on the mesh for the Fermi surface, λ comes out 2% higher, and the transition within 0.1 K. The full mesh's density of states is within 3% of the converged one. The phonons' own mesh wasn't refined."]}, "run_times": {"this_property": ["r²SCAN single point (26 atoms, 3×3×3 k-mesh): 13 s on 4 vCPUs (AMD EPYC).", "r²SCAN single point (26 atoms, 7×7×7 k-mesh): 13 s on 16 vCPUs (AMD EPYC).", "r²SCAN relaxation (26 atoms, 5×5×5 k-mesh, 2 steps): 11 s on 16 vCPUs (AMD EPYC).", "r²SCAN DFPT electron–phonon coupling with its ground state, Boltzmann resistivity and Eliashberg equations (26 atoms, 4×4×4 k-mesh, 2×2×2 q-mesh, 12×12×12 fine k- and q-mesh): 60 min on 60 vCPUs (Intel Xeon).", "Together these used 60 vCPU-hours."]}}